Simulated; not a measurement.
{"formula": "InTaO4", "space_group": "P2/c", "property": "relaxed structure and ground state", "method": {"name": "r²SCAN0", "program": "dft", "in_general": "The crystal is relaxed with density functional theory in a plane-wave PAW code, using r²SCAN0, a hybrid of r²SCAN with a quarter of exact exchange, with spin. DFT starts from a learned potential's guess (PET-MAD or PET-OMat) where that lies near the starting structure, and from the starting structure too where the guess goes far. A few collinear magnetic orders are tried wherever a moment survives, and the relaxation keeps the starting symmetry unless such an order lowers it. All this is at 0 K, for perfectly ordered crystals, without zero-point energy, spin–orbit coupling, a Hubbard U or long-range dispersion forces. Here r²SCAN relaxes each crystal first and searches its magnetic orders. r²SCAN0 then relaxes it again on a coarser k-mesh, and its energy is corrected to the usual mesh by the change that r²SCAN shows between the two. In HSE06, where we tested it, that leaves an error of about 2 meV per atom in an insulator, and up to 20 in a metal. Where both functionals give a crystal no moments and a gap of over 0.15 eV, and r²SCAN shows that the coarser mesh displaces its structure, that is corrected in the same way."}, "values": {"volume_Å3_per_atom": 11.87, "density_g_per_cm3": 8.39, "formation_energy_eV_per_atom": -2.669, "band_gap_eV": 6.59, "least_direct_gap_eV": 6.78, "magnetic_order": "none"}, "structure": {"cell": {"a": 4.816, "b": 5.756, "c": 5.138, "beta": 91.33}, "sites": [["In", "2e", 0, 0.177, 0.25], ["Ta", "2f", 0.5, 0.6735, 0.25], ["O", "4g", 0.2398, 0.1203, 0.599], ["O", "4g", 0.2858, 0.3966, 0.0637]], "relaxed_in": "r²SCAN0", "starting_structure": "a measured one from the Crystallography Open Database", "before_relaxation": {"space_group": "P2/c", "cell": {"a": 4.83, "b": 5.775, "c": 5.157, "beta": 91.43}, "sites": [["In", "2e", 0, 0.1784, 0.25], ["Ta", "2f", 0.5, 0.674, 0.25], ["O", "4g", 0.2398, 0.1191, 0.5986], ["O", "4g", 0.2848, 0.397, 0.0632]]}}, "measured": ["Measured at an unlisted temperature: a = 4.830 Å, b = 5.775 Å, c = 5.157 Å and β = 91.43° (Malingowski et al., Inorganic Chemistry, 2012; COD 4329321). The relaxed volume is 1.0% smaller. In the measured cell, the relaxed fractional coordinates put every atom within 0.01 Å of its measured place."], "notes_on_the_results": {"notes": ["Relaxed InTaO₄: space group P2/c, 12 atoms in the primitive cell, 11.87 Å³ per atom, 8.39 g/cm³", "Neighbours: In has 6 O (2 at 2.11, 2 at 2.14 and 2 at 2.22 Å) [InO₆ octahedron, angles 79 to 107°]. Ta has 6 O (2 at 1.88, 2 at 1.98 and 2 at 2.12 Å) [TaO₆ octahedron, uneven bonds, angles 75 to 102°]. O1 has 1 Ta at 1.88 Å and 2 In at 2.14 and 2.22 Å. O2 has 2 Ta at 1.98 and 2.12 Å and 1 In at 2.11 Å. The shortest Ta–Ta distance is 3.25 Å, In–In 3.28 Å and In–Ta 3.58 Å.", "Formation energy: −2.669 eV per atom, from tetragonal In (space group I4/mmm), bcc Ta (space group Im-3m) and O₂ molecules.", "Magnetism: no moments.", "r²SCAN had relaxed the crystal to 12.09 Å³ per atom.", "Band gap (r²SCAN0): 6.59 eV, indirect, from a point near k = (0.33, 0, −0.26) to a point near k = (0.13, 0, 0.45). The least direct gap is 6.78 eV, at a point near k = (0.09, 0, 0.4). On this structure r²SCAN's gap is 4.37 eV, and its least direct gap is 4.56 eV. Here k is in the reciprocal axes of the conventional cell."]}, "run_times": {"this_calculation": ["r²SCAN single point, 4 runs (12 atoms): from 5 s (24 k-points) to 15 s (256 k-points) on 4 vCPUs (Intel Xeon), summing to 45 s.", "r²SCAN relaxation (12 atoms, 72 k-points, 6 steps): 8 s on 4 vCPUs (Intel Xeon).", "r²SCAN0 relaxation (12 atoms, 24 k-points, 7 steps): 27 s on 16 vCPUs (Intel Xeon).", "r²SCAN single point with band energies (12 atoms, 72 k-points, bands at 149 k-points): 5 s on 16 vCPUs (AMD EPYC).", "r²SCAN single point with band energies, 2 runs (12 atoms, 72 k-points): 8 s (bands at 21 k-points) and 8 s (bands at 20 k-points) on 4 vCPUs (Intel Xeon).", "r²SCAN0 single point with band energies (12 atoms, 32 k-points, bands at 7 k-points): 41 s on 16 vCPUs (Intel Xeon).", "Together these used 24 vCPU-minutes."]}}